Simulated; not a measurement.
{"formula": "Ag4CdSi2S7", "space_group": "Cc", "property": "point defect", "of": {"defect": "Si vacancy", "site": ["Si", "4a", 0.1362, 0.1856, 0.7157]}, "method": {"name": "HSE06 supercell at one k-point, with the atoms held where r²SCAN left them after a search in PBEsol, and corrected for its size", "program": "VASP 6.6.1, with our DFT code for the band gap and the permittivities, and pydefect 0.10.1 for the correction"}, "notes": ["The remaining notes are on the crystal's structure and ground state.", "r²SCAN puts Cu's and Ag's filled d levels too high, so such a compound's gap is typically 0.6 to 1.1 eV too narrow, and can close."], "caution": "Some of these results are doubtful; see the notes after them.", "values": {"host_band_gap_eV": 2.38, "stable_charges": [2, 1, 0, -2, -4], "transition_levels": [{"charges": "+2/+1", "above_valence_band_eV": 0.02, "below_conduction_band_eV": 2.36}, {"charges": "+1/0", "above_valence_band_eV": 0.34, "below_conduction_band_eV": 2.04}, {"charges": "0/-2", "above_valence_band_eV": 1.28, "below_conduction_band_eV": 1.1}, {"charges": "-2/-4", "above_valence_band_eV": 2.35, "below_conduction_band_eV": 0.03}]}, "structure": {"cell": {"a": 17.219, "b": 6.712, "c": 10.566, "beta": 93.35}, "sites": [["Ag", "4a", 0, 0.1034, 0], ["Ag", "4a", 0.0675, 0.2875, 0.3618], ["Ag", "4a", 0.219, 0.3033, 0.077], ["Ag", "4a", 0.2705, 0.1688, 0.46], ["Cd", "4a", 0.426, 0.1659, 0.1719], ["Si", "4a", 0.1362, 0.1856, 0.7157], ["Si", "4a", 0.3457, 0.3276, 0.7883], ["S", "4a", 0.0475, 0.3237, 0.8185], ["S", "4a", 0.1088, 0.1121, 0.1717], ["S", "4a", 0.1591, 0.3472, 0.5535], ["S", "4a", 0.2416, 0.1769, 0.8528], ["S", "4a", 0.3173, 0.3661, 0.2633], ["S", "4a", 0.3861, 0.1952, 0.6218], ["S", "4a", 0.4312, 0.2795, 0.9381]], "relaxed_in": "r²SCAN", "starting_structure": "a guess, made by putting other elements into another crystal's structure, and relaxing or resizing it with learned potentials"}, "ground_state": {"method": "r²SCAN", "program": "our DFT code", "energy_above_hull_meV_per_atom": 5, "magnetic_order": "none"}, "notes_on_the_results": {"notes": ["Charges from +2 to −4 were calculated, in a supercell of 84 atoms whose images lie 10.6 Å apart. There, at one mean-value k-point, away from Γ, VASP relaxed 56 defect structures with PBEsol, and then, with r²SCAN, the best at each charge that the defect held. A relaxation stops, often at its first step in the second functional, once it is predicted to gain under 4 meV more in the first or 8 meV in the second, and that gain is counted. One that runs out of steps may have up to 50 meV left. The size correction (after Kumagai and Oba) uses a static permittivity of 9.4 to 9.5 by axis. Of two sites it is on the one that is lowest at a charge of −4, by 0.75 eV in PBEsol. Its other charges were started only there, and on another site its levels may differ.", "VASP then ran HSE06 on eight of the defect's structures and on the perfect cell, with the atoms held. Those are the states that were stable in r²SCAN or might become so, and the hybrid hasn't tested any other charge. The valence-band top is the perfect cell's highest level, moved by r²SCAN's step from its k-point to the true top, and the gap of 2.4 eV is HSE06's by our DFT code.", "A hybrid can put a charge's structures and spins in another order than r²SCAN does, and tends to favour bonds between anions. So any other one that r²SCAN had relaxed was to be repeated too, if by r²SCAN's differences of energy it would come within 0.2 eV of being stable in HSE06, or within 0.8 eV where it has more such bonds than r²SCAN's choice. That added four runs, at a charge of +2, +1 and 0. For the charge of +1, another structure lies 0.03 eV below the first one that HSE06 ran, and takes its place. r²SCAN had put it 0.08 eV above its own choice.", "As the Fermi level rises through the gap, the defect's charge goes from +2 to +1, then 0, then −2, then −4. (+2/+1) lies 0.02 eV above the valence-band top and 2.36 eV below the conduction-band bottom. (+1/0) lies 0.34 eV above the valence-band top and 2.04 eV below the conduction-band bottom. (0/−2) lies 1.28 eV above the valence-band top and 1.10 eV below the conduction-band bottom. It takes more than one electron at once (negative U), and there the charge −1 lies 0.26 eV higher. (−2/−4) lies 2.35 eV above the valence-band top and 0.03 eV below the conduction-band bottom. It takes more than one electron at once (negative U), and there the charge −3 lies 0.46 eV higher.", "At a charge of −4, one Cd atom nearby moves 3.4 Å, into the empty site, and then has 4 S at 2.43 to 2.84 Å. At a charge of −2, one Ag atom nearby moves 3.9 Å, into the empty site, and then has 3 S at 2.39 to 2.62 Å and 1 Ag at 2.91 Å, and two S have formed a bond of 2.11 Å. At a charge of 0, one S atom nearby moves 1.6 Å towards the site, and then has 2 S at 2.06 to 2.09 Å. At a charge of +1, with one unpaired electron and 38% of the atoms' spin on one S, one S atom nearby moves 1.9 Å, into the empty site, and then has 2 S at 2.00 to 2.07 Å. At a charge of +2, one S atom nearby moves 2.2 Å, into the empty site, and then has 2 S at 2.00 Å.", "At a charge of −2 or above, the vacancy's holes can bond the anions around it in many ways. So further starting structures brought those anions together, or moved one towards the empty site. The most promising new structures, if any, were also relaxed in r²SCAN, and count where it finds them clearly lower. A still lower one isn't ruled out. That near the valence-band top, and at so high a charge, (+2/+1) may not lie in the gap at all, given the error of the correction for the cell's size. That near the conduction-band bottom, and at so high a charge, (−2/−4) may not lie in the gap at all, given the error of the correction for the cell's size.", "At a charge of −4 it has in effect become Cd on Si's site beside a vacancy of Cd. At a charge of −2 it has in effect become Ag on Si's site beside a vacancy of Ag. No barrier to that change was calculated, so a plain vacancy may persist, with other levels. Only the nearest neighbours are listed, so longer bonds may be left out."], "on_the_method": {"known_error": "This sort of defect wasn't checked systematically, but donors' levels deeper than 0.1 eV were 0.3 eV from measured ones on average, and anion vacancies' 0.5 eV."}}, "run_times": {"this_property": ["Our DFT code, r²SCAN single point (28 atoms, 24 k-points): 44 s on 4 vCPUs (AMD EPYC).", "Our DFT code, HSE06 single point with band energies (28 atoms, 30 k-points, bands at 2 k-points): 7.4 min on 32 vCPUs (AMD EPYC).", "Our DFT code, r²SCAN single point with band energies (28 atoms, 36 k-points, bands at 4 k-points): 16 s on 16 vCPUs (AMD EPYC).", "Our DFT code, r²SCAN DFPT Γ-point phonons, permittivity and Born charges with their ground state (28 atoms, 24 k-points, further k-points of its own for the field's response): 5.5 min on 16 vCPUs (AMD EPYC).", "pydefect, finite-size charge corrections, 72 runs: 2 to 10 s each on 4 vCPUs, summing to 3.5 min.", "Its runs, timed or not, include those on the perfect crystal, and the semilocal search for the defect's structures."]}}